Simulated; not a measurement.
{"formula": "La2CuSi", "space_group": "P2_1/m", "property": "orbital make-up of the electronic states", "method": {"name": "r²SCAN, with Löwdin's projections of the states", "program": "our DFT code", "known_error": "In our tests on 61 crystals, our DFT code and VASP agreed within 0.05 eV on a centre and 1 point on a share nine times in ten, but another choice of orbitals often changes a share by 10 to 60% of itself, and typically moves a centre by 0.1 eV, or by 0.3 for an early metal's d and 0.7 for a metal's p."}, "notes": ["Our DFT code projects the states on free atoms' orbitals, made orthogonal by Löwdin's method, and our own script averages over energy, so counts and shares are approximate."], "caution": "The crystal's structure or ground state is in some doubt; see the notes after the results.", "structure": {"cell": {"a": 6.163, "b": 4.201, "c": 8.541, "beta": 110.83}, "sites": [["La", "2e", 0.1979, 0.25, 0.4081], ["La", "2e", 0.7235, 0.25, 0.9472], ["Cu", "2e", 0.1964, 0.25, 0.7659], ["Si", "2e", 0.6399, 0.25, 0.2929]], "relaxed_in": "r²SCAN", "starting_structure": "a calculated one from the Alexandria database"}, "values": {"filled_shells": null, "shares_at_the_fermi_level_percent": null}, "ground_state": {"method": "r²SCAN", "program": "our DFT code", "energy_above_hull_meV_per_atom": 42, "magnetic_order": "ferromagnetic", "kind_of_order_is_decided_in_this_method": false}, "notes_on_the_results": {"notes": ["A run for this analysis departs from the ground state's: a moment differs by 0.27 μB. So one of the two isn't converged, or they are in different states. For that reason its figures, which follow, don't count as the crystal's values. Filled states per atom, of the shells that this analysis covers, with their centre, and in brackets their mean energies around the 10% and the 90% mark: La 5d, 2.2 electrons at −1.58 eV (−5.12 to −0.16); La 4f, 0.1 electrons at −1.34 eV (−3.95 to −0.15); Cu 3d, 9.6 electrons at −3.28 eV (−3.65 to −2.57); Si 3p, 3.1 electrons at −2.01 eV (−4.02 to −0.59). Energies are from the Fermi level, and states are counted down to −12 eV, or −17 for La 5d and Si 3p. A shell may have gaps between its marks, and a little weight in a distant band can pull either one far out. The d shell of La is wide enough to take in part of its neighbours' states, so its count can be too high. The f shell of La is empty in the free atom, so what is counted in it is mixed in from other states, and depends much on the projection.", "A run for this analysis departs from the ground state's: a moment differs by 0.27 μB. So one of the two isn't converged, or they are in different states. For that reason its figures, which follow, don't count as the crystal's values. States at the Fermi level, per eV and per atom of each element: La 5d 1.128, La 4f 0.081, Cu 3d 0.092 and Si 3p 0.302. So the states there are 70% La 5d, 5% La 4f, 3% Cu 3d, 9% Si 3p and 13% in other orbitals. The d shell of La is wide enough to take in part of its neighbours' states, so its share can be too high. The f shell of La is empty in the free atom, so its share depends much on the projection. All the states, of both spins, per eV and atom: 0.808 at the Fermi level. Below it they average 0.939 over 0.3 eV and 0.823 over 1.5 eV, and above it 0.767 and 0.848. Within 1.5 eV of the Fermi level, and averaged over about 0.1 eV, that density is highest (1.07) at +0.45 eV. It is lowest (0.55) at +1.35 eV.", "The remaining notes are on the crystal's structure and ground state.", "The magnetic order is undecided, since a rougher run with opposed spins, which are slight within the atomic spheres, ended near or below parallel spins and wasn't followed up. DFT often gives a metal weak moments that the real one lacks, so this one's may not be real."]}, "run_times": {"this_property": ["Our DFT code, r²SCAN single point with density of states, 4 runs (8 atoms, 1,728-point k-mesh for the density of states, spin-polarised): from 2.1 min (270 k-points) to 4.2 min (910 k-points) on 16 vCPUs, summing to 13 min."]}}